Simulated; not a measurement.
{"title": "Ga(CH₃)₃(g) → Ga(CH₃)₂* + CH₃*, at two top atoms that face each other across a trough (bare Si and bare Si) on otherwise H-covered Si(110)", "sort": "dissociative adsorption", "process": "epitaxy on Si from the vapour, or its doping, pretreatment or contamination", "equation": "Ga(CH₃)₃(g) → Ga(CH₃)₂* + CH₃*", "surface": "H-covered Si(110): unreconstructed. Each dangling bond bears H, except at the reacting site. The site is two top atoms that face each other across a trough (Si and Si), which are bare. What it costs to uncover a site isn't counted. In the equation, * marks a group on the surface.", "molecules": ["trimethylgallium"], "series": [{"series": "dissociative adsorption, as the site changes (reaction: Ga(CH₃)₃(g) → Ga(CH₃)₂* + CH₃*; crystal: Si; face: (110); cover of the other sites: H)", "what_changes": "the site", "here": "at two top atoms that face each other across a trough (bare Si and bare Si)"}, {"series": "dissociative adsorption, as the reaction changes (crystal: Si; face: (110); cover of the other sites: H; at two top atoms that face each other across a trough (bare Si and bare Si))", "what_changes": "the reaction", "here": "Ga(CH₃)₃(g) → Ga(CH₃)₂* + CH₃*"}], "method": {"slab": "The slab has 5 atomic layers, and was built at the bulk's r²SCAN+rVV10 lattice constants. Its lowest layer is held, as is the underside's ending of H. The top's reconstruction and cover were chosen, and weren't tested against others. For this record DFT relaxed all but the 24 held atoms of the slab's 82 (Si₆₀H₂₂), in a periodic cell of 11.53 by 10.87 Å at 90° (1.25 nm²) that is 27.5 Å high.", "dft": "Plane-wave PAW DFT in our DFT code, with a cutoff of 510 eV (around which the plane waves fade out), a 2×2 mesh of k-points shifted from Γ by 0.5 and 0.5 of a step, Gaussian smearing of 0.02 eV and a dipole correction. Each gas is one molecule in a box, at the same cutoff. Structures were converged on r²SCAN+rVV10's own forces, to 0.03 eV/Å unless a doubt says otherwise, by our optimiser, in which a learned potential only chooses the next point. Each energy is then a single point with a search for lower electronic states, magnetic ones included. The values in HSE06-D3(BJ), rev-vdW-DF2 and RPBE are such single points on r²SCAN+rVV10's structures, and not those methods' own minima or saddles. RPBE has no dispersion term, so can put a state that dispersion binds, as it does a large adsorbed molecule, far too high.", "search": "Paths were searched with the potential PET-MAD (PET-MAD-S 1.6, learned from r²SCAN without spin), with D3(BJ) added. From 2 choices of reacting atoms it relaxed 110 poses with the bonds half made, tried to climb from 16 of them to saddles, and drove the bonds from 10 other starts, and found 16 paths, repeats included. One of the lowest paths was then tried in DFT. A lower path, or another reaction altogether, may exist. Any barrier between the gas and the path's start wasn't searched for in DFT."}, "known_errors": ["This sort of step missed our check against measurements. Against 3 measured activation energies of hydrides' and HCl's sticking on Si(001) and Ge(001), with zero-point terms added and the lowest of our mechanisms for each, r²SCAN+rVV10 was off by 0.33 eV on average (98% of their mean size), and too low in each. On the same structures the error was 0.26 eV (77%) in HSE06-D3(BJ), 0.21 eV (62%) in rev-vdW-DF2, 0.19 eV (57%) in RPBE. An apparent activation energy of sticking is only a rough measure of the saddle's energy from the gas.", "In 94 random steps of this kind, a second search with two to four times the tries found a path more than 0.1 eV lower, or one with no barrier, in 6, where barriers averaged 1.0 eV. Six slower ones hadn't ended, and neither search can find a mechanism that wasn't among its routes.", "On our structures, mostly of non-metals, VASP's single points repeated 133 of r²SCAN+rVV10's barriers to 0.008 eV on average (1% of their mean size), and 159 reaction energies to 0.012 eV (1%). A finer k-mesh moved such values by under 0.01 eV on average (under 1%), and by 0.17 eV at most.", "Energies are electronic ones, extrapolated to no smearing, with no zero-point, thermal or entropy terms and no spin–orbit coupling. They hold for this slab and coverage, and the slab's size wasn't varied for this case."], "reacting_bonds": {"site_and_mechanism": "Ga(CH₃)₂ goes to a surface Si atom and CH₃ to the other", "bonds_to_form": ["Ga83–Si8", "C84–Si5"], "bonds_to_break": ["Ga83–C84"]}, "outcome": "No barrier was found along this path. DFT followed it downhill to the reacted state. It starts 0.27 eV below the reactants apart, with the gas's nearest atom 2.6 Å from one of the surface's. That took a rough scan of the bonds' lengths out of a shallow minimum, which rose by no more than 0.01 eV. The gas can also stay whole, as the adsorbed complex, and the barrier from that is unknown.", "values": [{"quantity": "barrier from the path's start to its end", "definition": "No saddle was found, in r²SCAN+rVV10. The other methods didn't test that.", "eV": {"r²SCAN+rVV10": 0.0}}, {"quantity": "adsorption energy", "definition": "The energy of the adsorbed complex less that of the reactants apart. It's negative where the gas binds, before it reacts. Only places near the reacting sites were searched.", "eV": {"r²SCAN+rVV10": -0.44, "HSE06-D3(BJ)": -0.55, "rev-vdW-DF2": -0.42, "RPBE": 0.24}, "agreement": "The slab's 3 methods with dispersion agree on the sign, and span 0.13 eV, or 30% of r²SCAN+rVV10's value. RPBE, without dispersion, has the opposite sign to r²SCAN+rVV10."}, {"quantity": "reaction energy", "definition": "The energy of the path's end less that of the reactants apart. It's negative where the step releases energy. The product is the minimum in which this path ends, and may not be the lowest.", "eV": {"r²SCAN+rVV10": -2.86, "HSE06-D3(BJ)": -3.01, "rev-vdW-DF2": -2.8, "RPBE": -1.88}, "agreement": "The slab's 3 methods with dispersion agree on the sign, and span 0.21 eV, or 7% of r²SCAN+rVV10's value. RPBE, without dispersion, has the same sign as r²SCAN+rVV10."}], "states": {"about": "All of these are r²SCAN+rVV10's, unless a key names another method. An atom's number is its place in the cell, and a bonded neighbour is any atom within about 1.3 times the sum of the covalent radii, which at a saddle can be a mere contact. Energies count from the surface before the step, with any arriving gas far away. Stiff vibrations are the harmonic ones above 1300 cm⁻¹, of the atoms around the reacting bonds alone. Bader's charges are left out where their basins were doubtful, and on a slab with covalent bonds between like atoms, where their signs can mislead. Löwdin's are on another scale, and are too positive by the electrons that their orbitals miss, as their mean shows. Atoms' moments are Hirshfeld's. A slab's gap and edges are those of the whole thin slab at its k-points, surface states and underside included, so they aren't the material's own. Those points omit Γ, so they can overstate even the slab's gap, and serve only to compare states. Where a molecule has no bound empty level, its LUMO is a state of its box. The dipole is the whole cell's, and is positive where its positive end is on top.", "in_order": [{"state": "the surface before the step", "is": "a minimum", "bonded_neighbours_Å": {"Si5": "Si2 2.33, Si17 2.33, Si3 2.33", "Si8": "Si11 2.33, Si20 2.33, Si10 2.33"}, "loewdin_charges_e": {"Si5": 0.02, "Si8": 0.02, "mean of all atoms": 0.04}, "moments_muB": {"cell": 0.0, "Si8": -0.57, "Si5": 0.57}, "gap_eV": {"r²SCAN+rVV10": 1.21, "HSE06-D3(BJ)": 1.55}, "band_edges_from_the_vacuum_eV": {"r²SCAN+rVV10": {"highest_filled": -5.09, "lowest_empty": -3.88}, "HSE06-D3(BJ)": {"highest_filled": -5.27, "lowest_empty": -3.73}}, "dipole_e_Å": -0.02}, {"state": "the arriving gas", "is": "a molecule of GaC₃H₉", "lengths_Å": {"Ga83–C84": 1.96}, "stiff_vibrations_per_cm": [1447, 1454, 3019, 3089, 3118], "bonded_neighbours_Å": {"Ga83": "C88 1.96, C84 1.96, C92 1.96", "C84": "H86 1.09, H87 1.09, H85 1.09, Ga83 1.96"}, "loewdin_charges_e": {"Ga83": 0.96, "C84": -0.8, "mean of all atoms": 0.03}, "homo_lumo_gap_eV": {"r²SCAN+rVV10": 5.45, "HSE06-D3(BJ)": 6.18}}, {"state": "the adsorbed complex", "is": "a minimum off the path, the lowest that was found with the gas whole, which may lie at another site", "energy_eV": -0.44, "lengths_Å": {"Ga83–C84": 1.97, "Ga83–H79": 2.19, "Ga83–Si9": 3.5}, "stiff_vibrations_per_cm": [1441, 1442, 3005, 3082, 3099], "bonded_neighbours_Å": {"Si9": "H79 1.51, Si12 2.34, Si11 2.34, Si21 2.35", "H79": "Si9 1.51", "Ga83": "C92 1.97, C88 1.97, C84 1.97", "C84": "H85 1.09, H87 1.09, H86 1.09, Ga83 1.97"}, "loewdin_charges_e": {"Si9": 0.18, "H79": -0.08, "Ga83": 0.85, "C84": -0.78, "mean of all atoms": 0.04}, "moments_muB": {"cell": 0.0, "Si8": -0.56, "Si5": 0.54}, "gap_eV": {"r²SCAN+rVV10": 1.13, "HSE06-D3(BJ)": 1.46}, "dipole_e_Å": -0.1}, {"state": "the path's start", "is": "no minimum, but the point from which DFT's free relaxation began, as the potential's search placed it", "energy_eV": -0.27, "lengths_Å": {"Ga83–Si8": 4.29, "C84–Si5": 3.91, "Ga83–C84": 1.96}}, {"state": "the path's end", "is": "a minimum", "energy_eV": -2.86, "lengths_Å": {"Ga83–Si8": 2.42, "C84–Si5": 1.9, "Ga83–C84": 3.08}, "stiff_vibrations_per_cm": [1437, 1448, 2970, 3071, 3117], "bonded_neighbours_Å": {"Si5": "C84 1.90, Si2 2.34, Si3 2.34, Si17 2.36", "Si8": "Si11 2.35, Si10 2.35, Si20 2.36, Ga83 2.42", "Ga83": "C88 1.96, C92 1.97, Si8 2.42", "C84": "H87 1.09, H85 1.09, H86 1.10, Si5 1.90"}, "loewdin_charges_e": {"Si5": 0.35, "Si8": -0.07, "Ga83": 0.65, "C84": -0.69, "mean of all atoms": 0.04}, "gap_eV": {"r²SCAN+rVV10": 2.04, "HSE06-D3(BJ)": 2.48}, "dipole_e_Å": 0.19}]}, "structures": {"about": "Positions in Å of the reacting groups and the atoms that hold them, with the vacuum along +z. The slab is periodic in its plane, so two bonded atoms may be printed a cell apart. The minima and saddles are r²SCAN+rVV10's.", "the path's start": "Si2 3.85 1.38 14.90; Si3 7.68 1.38 14.89; Si5 5.77 2.70 14.85; Si8 3.85 6.82 14.85; Si10 1.92 8.13 14.90; Si11 5.77 8.14 14.90; Si17 5.77 4.08 12.97; Si20 3.84 5.43 12.98; Ga83 3.93 5.95 19.05; C84 4.74 4.36 18.24; H85 5.06 3.68 19.03; H86 4.03 3.82 17.60; H87 5.62 4.61 17.65; C88 2.01 5.98 19.46; H89 1.86 5.42 20.39; H90 1.63 6.99 19.63; H91 1.41 5.50 18.69; C92 5.05 7.45 19.65; H93 4.92 8.30 18.98; H94 4.74 7.78 20.64; H95 6.11 7.20 19.68", "the path's end": "Si2 3.84 1.31 14.83; Si3 7.69 1.36 14.87; Si5 5.75 2.67 14.91; Si8 3.85 6.80 14.97; Si10 1.94 8.16 14.86; Si11 5.75 8.17 14.85; Si17 5.76 4.07 13.01; Si20 3.84 5.44 13.03; Ga83 3.88 6.08 17.28; C84 5.60 3.63 16.54; H85 5.86 2.99 17.39; H86 4.55 3.91 16.65; H87 6.24 4.52 16.58; C88 2.39 5.25 18.25; H89 2.65 4.23 18.53; H90 2.23 5.81 19.17; H91 1.46 5.22 17.68; C92 5.35 6.77 18.37; H93 5.06 7.75 18.77; H94 5.53 6.11 19.23; H95 6.29 6.90 17.83"}, "run_times": ["relaxations with the learned potential PET-MAD and D3(BJ) (82 atoms): 25 s on 8 vCPUs (AMD EPYC).", "r²SCAN+rVV10 relaxation in our DFT code, with the learned potential PET-MAD choosing the steps, 7 runs (82 to 95 atoms): 34 to 261 s each on 16 vCPUs (AMD EPYC).", "r²SCAN+rVV10 single point in our DFT code, with a search for lower electronic states, 9 runs (82 to 95 atoms): 114 to 220 s each on 16 vCPUs (AMD EPYC).", "search for the step's paths with the learned potential PET-MAD and D3(BJ) (95 atoms): 2,530 s on 16 vCPUs (AMD EPYC).", "r²SCAN+rVV10 relaxation of a molecule in our DFT code, with the learned potential PET-MAD choosing the steps (13 atoms): 19 s on 8 vCPUs (AMD EPYC).", "r²SCAN+rVV10 single point of a molecule in our DFT code, with a search for lower electronic states (13 atoms): 30 s on 8 vCPUs (AMD EPYC).", "r²SCAN+rVV10 search for saddles and their ends in our DFT code, with the learned potential PET-MAD choosing the steps (95 atoms): 1,291 s on 16 vCPUs (AMD EPYC).", "rev-vdW-DF2 single point of a molecule in our DFT code, with a search for lower electronic states (13 atoms): 15 s on 8 vCPUs (AMD EPYC).", "RPBE single point of a molecule in our DFT code, with a search for lower electronic states (13 atoms): 14 s on 8 vCPUs (AMD EPYC).", "HSE06-D3(BJ) single point of a molecule in our DFT code, with a search for lower electronic states (13 atoms): 25 s on 8 vCPUs (AMD EPYC).", "rev-vdW-DF2 single point in our DFT code, with a search for lower electronic states (82 atoms): 79 s on 16 vCPUs (AMD EPYC).", "RPBE single point in our DFT code, with a search for lower electronic states (82 atoms): 82 s on 16 vCPUs (AMD EPYC).", "HSE06-D3(BJ) single point in our DFT code, with a search for lower electronic states (82 atoms): 15 s on one H200.", "rev-vdW-DF2 single points on 2 structures in our DFT code, with a search for lower electronic states (95 atoms): 201 s on 16 vCPUs (AMD EPYC).", "RPBE single points on 2 structures in our DFT code, with a search for lower electronic states (95 atoms): 166 s on 16 vCPUs (AMD EPYC).", "HSE06-D3(BJ) single points on 2 structures in our DFT code, with a search for lower electronic states (95 atoms): 29 s on one H200.", "r²SCAN+rVV10 force constants by finite differences in our DFT code, 3 runs (82 to 95 atoms): 816 to 3,348 s each on 16 vCPUs (AMD EPYC, Intel Xeon).", "r²SCAN+rVV10 force constants by finite differences in our DFT code (13 atoms): 222 s on 8 vCPUs (AMD EPYC)."]}